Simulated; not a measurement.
{"formula": "FeNb2VSe10", "space_group": "Pm", "property": "relaxed structure and formation energy", "method": {"name": "r²SCAN+rVV10", "program": "dft", "known_error": "On layered crystals in our tests, it missed measured formation enthalpies by 0.08 eV per atom and volumes by 1.9% on average. Its competing phases and elements may have used any of our builds. Put on one zero, their energies agreed within 0.13 meV per atom in nine of ten, but about one magnetic run in fifty ended in another state."}, "notes": ["The hull is built from a list of measured and predicted phases of these elements, in the same method. Most of those were relaxed by a learned potential and then loosely by DFT, which in a few left the potential's cell as it was.", "In our tests the cohesive energies of 22 transition metals missed by 0.4 eV per atom on average, and a compound carries its elements' errors in proportion.", "The states at the Fermi level are averaged over about 0.1 eV.", "A label such as Nb1 counts that element's sites, in the structure's order.", "Our list of phases has no other structure of this formula, so none was compared.", "Without a U, r²SCAN+rVV10 can turn an insulating sulfide or selenide with moments into a metal, as r²SCAN did GaV₄S₈ in our tests, though most such metals had no gap in HSE06 either.", "r²SCAN+rVV10 can give a metal moments that are too large, or that the real one lacks, and can choose the wrong order."], "structure": {"cell": {"a": 9.167, "b": 3.491, "c": 10.474, "beta": 115.19}, "sites": [["Fe", "1a", 0, 0, 0], ["Nb", "1a", 0.2853, 0, 0.5564], ["Nb", "1b", 0.8344, 0.5, 0.2818], ["V", "1b", 0.1088, 0.5, 0.8173], ["Se", "1a", 0.0503, 0, 0.2853], ["Se", "1a", 0.3177, 0, 0.8272], ["Se", "1a", 0.5996, 0, 0.1551], ["Se", "1a", 0.7181, 0, 0.4056], ["Se", "1a", 0.8937, 0, 0.7452], ["Se", "1b", 0.0693, 0.5, 0.5534], ["Se", "1b", 0.2095, 0.5, 0.0744], ["Se", "1b", 0.3954, 0.5, 0.4277], ["Se", "1b", 0.5231, 0.5, 0.6765], ["Se", "1b", 0.8031, 0.5, 1.0083]], "relaxed_in": "r²SCAN+rVV10", "before_relaxation": {"source": "a calculated one from the Materials Project", "space_group": "Pm", "cell": {"a": 9.363, "b": 3.495, "c": 10.105, "beta": 112.97}, "sites": [["Fe", "1a", 0, 0, 0], ["Nb", "1a", 0.2747, 0, 0.5369], ["Nb", "1b", 0.8268, 0.5, 0.2643], ["V", "1b", 0.0978, 0.5, 0.8163], ["Se", "1a", 0.0357, 0, 0.2557], ["Se", "1a", 0.3009, 0, 0.815], ["Se", "1a", 0.5931, 0, 0.1426], ["Se", "1a", 0.7136, 0, 0.3976], ["Se", "1a", 0.8952, 0, 0.7472], ["Se", "1b", 0.0617, 0.5, 0.5386], ["Se", "1b", 0.1925, 0.5, 0.066], ["Se", "1b", 0.3883, 0.5, 0.404], ["Se", "1b", 0.5075, 0.5, 0.6595], ["Se", "1b", 0.8142, 0.5, 0.9899]]}}, "values": {"formation_energy_eV_per_atom": -0.708, "energy_above_hull_meV_per_atom": 10, "cohesive_energy_eV_per_atom": 4.31, "band_gap_eV": 0.0, "states_at_fermi_level_per_eV_per_atom": 0.33, "unenhanced_sommerfeld_coefficient_mJ_per_K2_per_mol_of_atoms": 0.77, "density_g_per_cm3": 5.92, "volume_Å3_per_atom": 21.67, "magnetic_order": "antiferromagnetic", "kind_of_order_is_decided_in_this_method": true, "net_moment_μB_per_formula_unit": 0.0, "dimensions_of_bonding": 2, "is_polar": true, "nearest_neighbours_Å": {"Se–Se": 2.36, "Fe–Se": 2.42, "V–Se": 2.45, "Nb–Se": 2.63}, "neighbours": {"Fe": "6 Se at 2.42 to 2.82 Å and 2 V at 3.05 Å [FeSe₆ octahedron, uneven bonds, angles 76 to 104°]", "Nb1 and Nb2": "8 Se at 2.63 to 2.76 Å", "V": "6 Se at 2.45 to 2.63 Å and 2 Fe at 3.05 Å [VSe₆ octahedron, angles 79 to 102°]", "Se1": "3 Nb (2 at 2.63 and 1 at 2.74 Å) and 1 Fe at 2.82 Å", "Se2": "2 V at 2.56 Å and 1 Nb at 2.72 Å", "Se3, Se4, Se8 and Se9": "1 Se at 2.36 to 2.37 Å and 2 Nb at 2.65 to 2.66 Å", "Se5": "1 Fe at 2.42 Å and 2 V at 2.50 Å", "Se6": "3 Nb (2 at 2.63 and 1 at 2.74 Å) and 1 V at 2.63 Å", "Se7": "1 V at 2.45 Å and 2 Fe at 2.46 Å", "Se10": "2 Fe at 2.54 Å and 1 Nb at 2.76 Å"}, "shortest_distances_of_other_pairs_Å": {"Fe–Fe": 3.49, "Nb–Nb": 3.49, "V–V": 3.49}, "lowest_mixture_of_other_formulas": [{"formula": "NbVSe5", "space_group": "P2_1/m", "share_of_atoms": 0.5, "formation_energy_eV_per_atom": -0.832, "structure_is_by_analogy": true}, {"formula": "NbSe3", "space_group": "P2_1/m", "share_of_atoms": 0.286, "formation_energy_eV_per_atom": -0.801, "structure_is_from": "the Materials Project"}, {"formula": "FeSe2", "space_group": "Pnnm", "share_of_atoms": 0.214, "formation_energy_eV_per_atom": -0.341, "structure_is_from": "the Materials Project"}], "energy_above_that_mixture_meV_per_atom": 10}, "notes_on_the_results": {"notes": ["DFT reaches this structure both by itself and after a learned potential has taken the relaxation's first steps. No distortion of lower symmetry was looked for, except any that an order of spins or orbitals brings, so the crystal may be unstable against one.", "Through its 6 Se, Fe shares edges with 2 Fe, 2 Nb and 2 V, and a corner with 1 Nb. Through its 8 Se, Nb1 shares faces with 2 Nb, edges with 2 Nb and 2 V, and a corner with 1 Fe. Through its 8 Se, Nb2 shares faces with 2 Nb, edges with 2 Fe and 2 Nb, and a corner with 1 V. Through its 6 Se, V shares edges with 2 Fe, 2 Nb and 2 V, and a corner with 1 Nb.", "The strongest bonds, judged by their lengths, form layers, and the shortest contact between those is Se–Se at 3.30 Å.", "The formation energy is relative to ferromagnetic bcc Fe, bcc Nb, bcc V and trigonal Se."]}, "run_times": {"relaxation_and_ground_state": ["The learned potential PET-OMat, first guess at the structure, which DFT may not use (14 atoms): 6 s on 4 vCPUs (AMD EPYC).", "r²SCAN+rVV10 single point (14 atoms, 36 k-points, spin-polarised): 4.0 min on 4 vCPUs (Intel Xeon).", "r²SCAN+rVV10 relaxation, 4 runs (14 atoms, spin-polarised): from 8.0 min (60 k-points, 7 steps) to 20 min (120 k-points, 13 steps) on 16 vCPUs (Intel Xeon), summing to 54 min.", "r²SCAN+rVV10 relaxation, 14 runs (spin-polarised): from 56 s (14 atoms, 280 k-points, 2 steps) to 15 min (56 atoms, 36 k-points, 13 steps) on 16 vCPUs, summing to 51 min.", "r²SCAN+rVV10 single point (14 atoms, 40 k-points, spin-polarised): 77 s on 4 vCPUs (Intel Xeon).", "r²SCAN+rVV10 single point, 30 runs (light settings): from 8 s (14 atoms, 144 k-points) to 3.9 min (28 atoms, 72 k-points, spin-polarised) on 16 vCPUs, summing to 28 min.", "r²SCAN+rVV10 single point with band energies (28 atoms, 140 k-points, bands at 140 k-points, spin-polarised): 3.6 min on 16 vCPUs (Intel Xeon).", "Together these used 37 vCPU-hours."]}}